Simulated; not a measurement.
{"formula": "Gd2SiO5", "space_group": "P2_1/c", "property": "effective masses", "method": {"name": "r²SCAN without spin–orbit coupling or phonons, as the bare bands' conductivity masses, averaged over each edge's carriers at 300 K", "program": "The DFT code and BoltzTraP2 26.3.1"}, "notes": ["A carrier's mass is the harmonic mean over directions.", "The distance to the next band is the least at one k-point, among the states within 0.1 eV of the edge.", "Spin–orbit coupling on its heavy atoms can change the masses markedly.", "The moments are held in their order, which a real crystal may have lost at 300 K. Another order, even of nearly the same energy, can halve or double a heavy mass.", "Values are capped at 50 mₑ. A heavier mass is only rough, and the interpolation's noise can make it far too light.", "Coordinates of k are in the reciprocal axes of the conventional cell.", "The remaining notes are on the crystal's structure and ground state.", "The gap in r²SCAN is typically 20 to 30% too narrow, by our tests.", "r²SCAN can choose the wrong magnetic order, or give one to a crystal that really has none."], "caution": "Some of these results are doubtful; see the notes after them.", "structure": {"cell": {"a": 9.137, "b": 7.047, "c": 6.748, "beta": 107.44}, "sites": [["Gd", "4e", 0.0257, 0.1246, 0.2338], ["Gd", "4e", 0.3858, 0.1464, 0.0831], ["Si", "4e", 0.2979, 0.5867, 0.039], ["O", "4e", 0.1152, 0.637, 0.9925], ["O", "4e", 0.1165, 0.1203, 0.9479], ["O", "4e", 0.2949, 0.0695, 0.356], ["O", "4e", 0.3666, 0.0427, 0.7452], ["O", "4e", 0.404, 0.7313, 0.5494]], "relaxed_in": "r²SCAN", "starting_structure": "a calculated one from the Materials Project"}, "values": {"electron_mass_mₑ": "over 50", "electron_masses_by_direction_mₑ": {"along c": 23, "along b": "over 50", "normal to the bc plane": "over 50"}, "electron_density_of_states_mass_mₑ": 21, "effective_density_of_conduction_states_at_300_K_per_cm3": 2.3e+21, "conduction_bottom_at": "zone-boundary point k = (0.5, 0.5, 0)", "distance_to_the_next_conduction_band_of_its_spin_eV": 0.0, "hole_mass_mₑ": 7.0, "hole_masses_by_direction_mₑ": {"along b": 5.0, "at 8° from c": 5.2, "at 8° from the normal to the bc plane": 26}, "hole_density_of_states_mass_mₑ": 7.2, "effective_density_of_valence_states_at_300_K_per_cm3": 4.8e+20, "valence_top_at": "zone-boundary point k = (0.5, 0.5, 0)", "distance_to_the_next_valence_band_of_its_spin_eV": 0.0}, "ground_state": {"method": "r²SCAN", "program": "dft", "energy_above_hull_meV_per_atom": 0, "magnetic_order": "antiferromagnetic", "kind_of_order_is_decided_in_this_method": false}, "notes_on_the_results": {"notes": ["Electrons, whose edge lies at the zone-boundary point k = (0.5, 0.5, 0): 23.0 mₑ along c, 340 along b and 410 normal to the bc plane, with a harmonic mean of 61. Their density-of-states mass, with all bands and valleys, is 20.5 mₑ. At the edge's own wavevector, the next band of its spin lies 0.07 eV higher. Among the states within 0.1 eV of the edge, that vertical distance falls to zero.", "HSE06 puts the conduction bottom at Γ, so the electrons' masses may differ from these.", "The conduction bottom is probably gadolinium's empty 4f level, as it chiefly was in 161 of the 162 similar crystals with such heavy electrons whose edges we analysed. The electrons' masses then depend strongly on where that level falls, and in one repeat a second code's was nearly three times as heavy.", "The remaining notes are on the crystal's structure and ground state.", "The magnetic order is undecided, since the lowest states are too close to rank with confidence.", "The gap depends on the order: in r²SCAN and on the same k-points, another state, with a net moment of 3.5 μB per formula unit, has a gap that is 0.08 eV narrower."], "on_the_method": {"known_error": "We have no test on magnets or on bands as narrow as its electrons' and holes', whose masses depend strongly on the functional, and whose real carriers often hop as small polarons."}}, "run_times": {"this_property": ["r²SCAN single point with band energies, 6 runs (32 atoms, 96 k-points, spin-polarised): from 3.4 min (bands at 48 k-points) to 7.3 min (bands at 160 k-points) on 16 vCPUs, summing to 36 min.", "BoltzTraP2, band interpolation and Boltzmann transport (32 atoms, 72 bands, 189 irreducible k-points): 10 s on 4 vCPUs (AMD EPYC).", "Together these used 9.5 vCPU-hours."]}}